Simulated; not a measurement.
{"formula": "Ca4O(PO4)2", "space_group": "P2_1", "property": "surface energy and band edges", "of": {"face": "(0 1 2)", "terminations": ["O (out of Ca2O2), with Ca at 0.71 Å, Ca3O2 (out of Ca3O3) at 0.85 Å and CaO at 1.07 Å beneath it as cut", "O (out of Ca3O3), with CaO at 0.56 Å, Ca2O (out of Ca2O2) at 0.80 Å and Ca3O2 at 1.13 Å beneath it as cut"]}, "method": {"name": "r²SCAN on a slab", "program": "dft"}, "notes": ["The cut isn't flat, but goes round some atoms.", "The cut breaks 21.1 Ca–O (2.22 to 2.84 Å) bonds per nm², for the two new faces together.", "The slab's two sides differ, so its energy and stress are their means, and any pair of numbers is in the order of the terminations.", "The slab is bare and stoichiometric. A learned potential (PET-OMat) chose its cut.", "The remaining notes are on the crystal's structure and ground state.", "The gap in r²SCAN is typically 20 to 30% too narrow, by our tests."], "caution": "Some of these results are doubtful; see the notes after them.", "values": {"mean_surface_energy_J_per_m2": null, "ionisation_energy_eV": null, "electron_affinity_eV": null}, "structure": {"cell": {"a": 6.999, "b": 11.944, "c": 9.432, "beta": 90.85}, "sites": [["Ca", "2a", 0.0133, 0, 0.3628], ["Ca", "2a", 0.0324, 0.7748, 0.8935], ["Ca", "2a", 0.2301, 0.2348, 0.4683], ["Ca", "2a", 0.248, 0.5098, 0.0127], ["Ca", "2a", 0.2583, 0.0395, 0.7436], ["Ca", "2a", 0.2708, 0.7312, 0.2526], ["Ca", "2a", 0.4675, 0.2297, 0.1027], ["Ca", "2a", 0.4867, 0.9848, 0.4127], ["P", "2a", 0.2319, 0.3229, 0.7852], ["P", "2a", 0.239, 0.008, 0.0895], ["P", "2a", 0.2368, 0.4726, 0.3198], ["P", "2a", 0.2904, 0.7571, 0.6248], ["O", "2a", 0.0425, 0.2985, 0.7064], ["O", "2a", 0.0797, 0.5491, 0.2612], ["O", "2a", 0.0825, 0.958, 0.9929], ["O", "2a", 0.096, 0.6955, 0.6263], ["O", "2a", 0.1653, 0.1172, 0.1596], ["O", "2a", 0.2089, 0.4347, 0.4745], ["O", "2a", 0.2288, 0.2952, 0.9446], ["O", "2a", 0.2309, 0.0592, 0.5099], ["O", "2a", 0.2476, 0.3655, 0.227], ["O", "2a", 0.2645, 0.6932, 0.0156], ["O", "2a", 0.2705, 0.4509, 0.774], ["O", "2a", 0.2901, 0.9293, 0.2137], ["O", "2a", 0.2891, 0.8419, 0.75], ["O", "2a", 0.3276, 0.8143, 0.4835], ["O", "2a", 0.3851, 0.2528, 0.7113], ["O", "2a", 0.4137, 0.0373, -0.0014], ["O", "2a", 0.4218, 0.5406, 0.314], ["O", "2a", 0.4585, 0.6748, 0.6578]], "relaxed_in": "r²SCAN", "starting_structure": "a measured one from the Crystallography Open Database", "slab": {"atoms": 300, "thickness_A": 21.9, "surface_cell": {"a": 7.0, "b": 25.68, "gamma": 90.3}}}, "ground_state": {"method": "r²SCAN", "program": "dft", "energy_above_hull_meV_per_atom": 0, "magnetic_order": "none"}, "notes_on_the_results": {"notes": ["As cut, the slab has an electric field inside, from a polar cut or from charge that passes between its sides, and it wasn't relaxed. Another termination of this face needn't have one. Such a field tilts a slab's levels, and makes its energy depend on its thickness. So its figures are unreliable, and none is given as a value."], "on_the_method": {"known_error": "None applies, since it gives no value."}}, "run_times": {"this_property": ["The learned potential PET-OMat, first guess at the structure, which DFT may not use (60 atoms): 19 s on 4 vCPUs (AMD EPYC).", "The learned potential PET-OMat, screening and relaxations of candidate slabs, 7 runs: from 8 s (at most 128 atoms) to 19 min (at most 200 atoms, 5 faces) on 16 vCPUs, summing to 66 min.", "r²SCAN relaxation in a fixed cell, 6 runs (cell with vacuum): from 72 s (120 atoms, 4 k-points, 6 steps) to 4.6 min (180 atoms, 6 k-points, 7 steps) on 16 vCPUs (AMD EPYC), summing to 15 min.", "r²SCAN single point, 24 runs: from 21 s (60 atoms, 3×3×3 k-mesh) to 13 min (180 atoms, 32 k-points, cell with vacuum) on 16 vCPUs (AMD EPYC), summing to 77 min.", "r²SCAN single point (300 atoms, 24 k-points, cell with vacuum): 28 min on 32 vCPUs (Intel Xeon).", "r²SCAN single point with band energies, 5 runs: from 13 s (60 atoms, 8 k-points, bands at 1 k-point) to 5.6 min (180 atoms, 6 k-points, bands at 12 k-points, cell with vacuum) on 16 vCPUs (AMD EPYC), summing to 17 min.", "HSE06 single point (60 atoms, 8 k-points): 37 s on 32 vCPUs (AMD EPYC).", "HSE06 single point, 3 runs (120 atoms, 4 k-points, cell with vacuum): 3.5 to 4.7 min each on 16 vCPUs (AMD EPYC), summing to 13 min.", "Together these used 65 vCPU-hours.", "These runs were for 7 cuts of its faces together."]}}